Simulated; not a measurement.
{"formula": "Fe2MnAl", "space_group": "F-43m", "property": "magnetic ground state among collinear orders", "method": {"name": "r²SCAN", "program": "dft", "known_error": "On metals of V to Ni other than oxides and halides in our tests, it told rightly whether a magnet has a net moment or is an antiferromagnet in 82 of 96, made strong magnets' net moments 14% too large on average, and gave moments to 13 of 22 that have no magnetic order. Its competing phases and elements may have used any of our builds. Put on one zero, their energies agreed within 0.13 meV per atom in nine of ten, but about one magnetic run in fifty ended in another state."}, "notes": ["The moments are spins alone, and a site's is that within a sphere whose radius is about 0.4 of its atom's shortest bond.", "A label such as Fe1 counts that element's sites, in the structure's order.", "The polarisation is averaged over about 0.1 eV.", "Moments that are too large can reverse the polarisation's sign, as they do in iron.", "r²SCAN puts the magnetic metals Cr, Fe and Co too low in energy beside many of their compounds, so one that has been made can seem unstable, most of all where that element is among its competing phases.", "In our tests r²SCAN made most magnetic metals' net moments too large, a few by over half. A weak moment can be several times too large, and even a large one may not be real."], "caution": "Some of these results are doubtful; see the notes after them.", "structure": {"cell": {"a": 5.86}, "sites": [["Fe", "4a", 0, 0, 0], ["Fe", "4c", 0.25, 0.25, 0.25], ["Mn", "4b", 0.5, 0.5, 0.5], ["Al", "4d", 0.75, 0.75, 0.75]], "relaxed_in": "r²SCAN", "starting_structure": "a calculated one from the Materials Project"}, "values": {"magnetic_order": "ferromagnetic", "kind_of_order_is_decided_in_this_method": true, "net_moment_μB_per_formula_unit": 8.08, "magnetisation_T": 1.87, "site_moments_μB": {"Fe1": 2.64, "Fe2": 2.54, "Mn": 3.31, "Al": -0.12}, "spin_polarisation_at_fermi_level_percent": 21, "list_of_orders": [{"order": "parallel spins", "energy_meV_per_magnetic_atom": 0}, {"order": "spins opposed in 1/4 of the Fe1–Fe2 pairs at 2.54 Å, 1/4 of the Fe2–Mn pairs at 2.54 Å and half of the Fe1–Mn pairs at 2.93 Å", "energy_meV_per_magnetic_atom": 104}, {"order": "spins opposed in 1/4 of the Fe1–Fe2 pairs at 2.54 Å, 1/4 of the Fe2–Mn pairs at 2.54 Å and 1/3 of the Fe1–Mn pairs at 2.93 Å", "energy_meV_per_magnetic_atom": 105}, {"order": "Fe opposed to Mn (spins opposed in none of the Fe1–Fe2 pairs at 2.54 Å, all of the Fe2–Mn pairs at 2.54 Å and all of the Fe1–Mn pairs at 2.93 Å)", "energy_meV_per_magnetic_atom": 131}, {"order": "spins opposed in all of the Fe1–Fe2 pairs at 2.54 Å, none of the Fe2–Mn pairs at 2.54 Å and all of the Fe1–Mn pairs at 2.93 Å (1.4 to 2.2 μB on Fe)", "energy_meV_per_magnetic_atom": 321}]}, "measured": ["Measured on MnFe2Al (Fm-3m): saturation moment per atom 0.3425 μB (2 K, spontaneous magnetization).", "Measured on AlFe2Mn (Fm-3m): saturation moment per atom 0.33 μB (spontaneous magnetisation).", "Measured on AlFe2Mn (Fm-3m): saturation moment per atom 0.295 μB (spontaneous magnetisation)."], "ground_state": {"method": "r²SCAN", "program": "dft", "energy_above_hull_meV_per_atom": 14}, "notes_on_the_results": {"notes": ["By their coarse meshes of k-points, the list's energies can be several meV off.", "This is the lowest state found from ten collinear starts. The list's distances and energies, per Fe or Mn atom, are from rougher runs with fewer k-points, on the structure relaxed from parallel spins. With the two compared states relaxed and with the full k-points, the best other state lies 85 meV per Fe or Mn atom higher. The list leaves out further states, from +120 up."]}}